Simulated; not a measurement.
{"formula": "Sr2Au3Ga5", "space_group": "Ibam", "property": "relaxed structure and formation energy", "method": {"name": "r²SCAN", "program": "our DFT code", "known_error": "On alloys and other crystals with few anions or none in our tests, it missed measured formation enthalpies by 0.05 eV per atom and volumes by 1.5% on average. Its competing phases and elements may have used any of our builds. Put on one zero, their energies agreed within 0.13 meV per atom in nine of ten, but about one magnetic run in fifty ended in another state."}, "notes": ["A learned potential took the relaxation's first steps, and DFT finished it. No distortion of lower symmetry was looked for, except any that an order of spins or orbitals brings, so the crystal may be unstable against one.", "The values with spin–orbit coupling rest on a further run, with no atom moved. All the others leave it out. In our tests on six compounds, our DFT code and VASP differed by 0.01 eV per atom on average in the coupling's effect on the formation energy.", "The hull is built from a list of measured and predicted phases of these elements, in the same method. Most of those were relaxed by a learned potential and then loosely by DFT, which in a few left the potential's cell as it was.", "In our tests the cohesive energies of 22 transition metals missed by 0.4 eV per atom on average, and a compound carries its elements' errors in proportion.", "The states at the Fermi level are averaged over about 0.1 eV.", "A label such as Au1 counts that element's sites, in the structure's order.", "The formation energy is relative to fcc Sr (ferromagnetic in r²SCAN, unlike the real metal; the moments lower that metal by about 8 meV per Sr atom), fcc Au and α-Ga.", "Our list of phases has no other structure of this formula, so none was compared."], "values": {"formation_energy_eV_per_atom": -0.616, "energy_above_hull_meV_per_atom": 0, "cohesive_energy_eV_per_atom": 3.42, "band_gap_eV": 0.0, "states_at_fermi_level_per_eV_per_atom": 0.36, "unenhanced_sommerfeld_coefficient_mJ_per_K2_per_mol_of_atoms": 0.86, "density_g_per_cm3": 8.75, "volume_Å3_per_atom": 21.15, "magnetic_order": "none", "formation_energy_with_spin_orbit_eV_per_atom": -0.632, "band_gap_with_spin_orbit_eV": 0.0, "states_at_fermi_level_with_spin_orbit_per_eV_per_atom": 0.36, "dimensions_of_bonding": 3, "is_polar": false, "nearest_neighbours_Å": {"Au–Ga": 2.57, "Ga–Ga": 2.62, "Sr–Ga": 3.35}, "neighbours": {"Sr": "10 Ga at 3.35 to 3.49 Å and 6 Au at 3.38 to 3.53 Å", "Au1": "6 Ga (4 at 2.64 and 2 at 3.03 Å), 2 Au at 3.14 Å and 4 Sr at 3.53 Å [distorted cuboctahedron]", "Au2": "5 Ga (1 at 2.57, 2 at 2.62 and 2 at 2.63 Å) and 4 Sr (1 at 3.38, 2 at 3.39 and 1 at 3.42 Å)", "Ga1": "4 Au at 2.62 Å, 4 Ga (2 at 3.14 and 2 at 3.22 Å) and 4 Sr at 3.45 Å", "Ga2": "5 Ga (2 at 2.62, 2 at 3.14 and 1 at 3.22 Å), 3 Au (2 at 2.63 and 1 at 3.03 Å) and 4 Sr at 3.49 Å [distorted cuboctahedron]", "Ga3": "3 Au (1 at 2.57 and 2 at 2.64 Å), 2 Ga at 2.62 Å and 4 Sr (1 at 3.35, 1 at 3.36 and 2 at 3.39 Å)"}, "lowest_mixture_of_other_formulas": [{"formula": "SrAuGa3", "space_group": "Cmcm", "share_of_atoms": 0.5, "formation_energy_eV_per_atom": -0.593, "structure_is_by_analogy": true}, {"formula": "SrAu2Ga2", "space_group": "P4/nmm", "share_of_atoms": 0.5, "formation_energy_eV_per_atom": -0.64, "structure_is_from": "the Materials Project"}], "energy_above_that_mixture_meV_per_atom": 0}, "structure": {"cell": {"a": 10.784, "b": 12.499, "c": 6.275}, "sites": [["Sr", "8j", 0.2451, 0.3744, 0], ["Au", "4a", 0, 0, 0.25], ["Au", "8j", 0.1258, 0.6281, 0], ["Ga", "4b", 0.5, 0, 0.25], ["Ga", "8g", 0, 0.2426, 0.25], ["Ga", "8j", 0.1361, 0.1224, 0]], "relaxed_in": "r²SCAN", "before_relaxation": {"source": "a calculated one from the Alexandria database", "space_group": "Ibam", "cell": {"a": 10.839, "b": 12.633, "c": 6.402}, "sites": [["Sr", "8j", 0.2459, 0.3746, 0], ["Au", "4a", 0, 0, 0.25], ["Au", "8j", 0.1271, 0.6274, 0], ["Ga", "4b", 0.5, 0, 0.25], ["Ga", "8g", 0, 0.2445, 0.25], ["Ga", "8j", 0.1347, 0.1225, 0]]}}, "notes_on_the_results": {"notes": ["The relaxed crystal is itself among the listed phases, one from Alexandria.", "No lower state came from starting with parallel spins."]}, "run_times": {"relaxation_and_ground_state": ["The learned potential PET-MAD, first guess at the structure, which DFT may not use (20 atoms): 11 s on 4 vCPUs (Intel Xeon).", "Our DFT code, r²SCAN single point, 3 runs (20 atoms): from 21 s (96 k-points, light settings) to 42 s (96 k-points, spin-polarised, light settings) on 4 vCPUs (Intel Xeon 6975P-C), summing to 90 s.", "Our DFT code, r²SCAN single point, 2 runs (20 atoms): 12 s (256 k-points) and 15 s (96 k-points, spin-polarised, light settings) on 16 vCPUs.", "Our DFT code, r²SCAN relaxation (20 atoms, 96 k-points, 5 steps): 4 s on one H100 GPU.", "Our DFT code, r²SCAN relaxation (20 atoms, 256 k-points, 4 steps): 27 s on 16 vCPUs (AMD EPYC).", "Our DFT code, r²SCAN single point with band energies (20 atoms, 144 k-points, bands at 117 k-points): 71 s on 4 vCPUs (AMD EPYC).", "Our DFT code, r²SCAN single point with density of states (20 atoms, 45 k-points, 360-point k-mesh for the density of states): 53 s on 4 vCPUs (Intel Xeon 6975P-C).", "Our DFT code, r²SCAN+SOC single point with density of states (20 atoms, 45 k-points, 360-point k-mesh for the density of states): 68 s on 16 vCPUs (AMD EPYC).", "Together these used 48 vCPU-minutes and 4 s of an H100."]}}